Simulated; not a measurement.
{"formula": "LaAsS3", "space_group": "Pna2_1", "property": "electronic permittivity and Born charges", "method": {"name": "HSE06 perturbation theory, with the ions held, on the structure from r²SCAN", "program": "dft", "known_error": "In our tests of HSE06 on 19 crystals without moments, the electronic permittivity was typically 2% from the measured one, and at worst 35% too low."}, "notes": ["The indices and the reflectance, at normal incidence, hold well below the gap and above the vibrations, and the polarisability is by Clausius and Mossotti's relation. A single permittivity is a mean over directions, and the single index and the reflectance follow from the mean electronic permittivity. The principal indices are listed lowest first, and the birefringence is their spread.", "Tensors have x along a and y in the plane of a and b, and a Born tensor is that of the atom at its site's listed position, with a row for each direction of the field. An element's sites are numbered in the structure's order.", "The structure's stability wasn't tested in HSE06.", "The remaining notes are on the crystal's structure and ground state.", "The gap in r²SCAN is typically 20 to 30% too narrow, by our tests."], "caution": "Some of these results are doubtful; see the notes after them.", "structure": {"cell": {"a": 7.515, "b": 6.637, "c": 9.602}, "sites": [["La", "4a", 0.1109, 0.0406, 0], ["As", "4a", 0.0415, 0.5381, 0.2138], ["S", "4a", 0.0327, 0.3591, 0.4955], ["S", "4a", 0.1695, 0.8214, 0.3019], ["S", "4a", 0.2017, 0.8502, 0.6826]], "relaxed_in": "r²SCAN", "starting_structure": "a calculated one from the Alexandria database"}, "values": {"electronic_permittivity": 7.49, "refractive_index": 2.74, "principal_refractive_indices": [2.693, 2.738, 2.777], "birefringence": 0.084, "reflectance_below_the_gap": 0.216, "electronic_polarisability_Å3_per_formula_unit": 19.5, "electronic_permittivity_tensor": [[7.71, 0, 0], [0, 7.25, 0], [0, 0, 7.49]], "born_charges_e": [{"site": "La", "mean": 4.24, "tensor": [[4.46, -0.35, -0.62], [0.09, 4.33, -0.5], [0.13, -0.6, 3.94]]}, {"site": "As", "mean": 3.13, "tensor": [[3.26, -0.58, 0.34], [-1.08, 2.7, 0.15], [0.56, -0.43, 3.42]]}, {"site": "S1", "mean": -2.45, "tensor": [[-1.97, -0.52, 0.7], [-0.47, -2.27, -0.41], [0.77, -0.71, -3.11]]}, {"site": "S2", "mean": -2.37, "tensor": [[-2.23, -0.24, -0.18], [-0.19, -2.53, -0.32], [-0.11, -0.22, -2.35]]}, {"site": "S3", "mean": -2.55, "tensor": [[-3.52, -0.62, -0.71], [-1.01, -2.23, -1.01], [-0.21, -0.58, -1.9]]}]}, "ground_state": {"method": "r²SCAN", "program": "dft", "energy_above_hull_meV_per_atom": 39, "magnetic_order": "none"}, "notes_on_the_results": {"notes": ["Where the gap without exact exchange is narrow or closed, as it is here, HSE06's electronic permittivity can be far off.", "The remaining notes are on the crystal's structure and ground state.", "Another structure of this formula, one built by analogy with a form of LaAsO₃, in space group P2_1/m, lies 33 meV per atom below the crystal."]}, "run_times": {"this_property": ["HSE06 single point (20 atoms, 24 k-points): 39 s on 16 vCPUs (AMD EPYC).", "HSE06 DFPT permittivity and Born charges with their ground state (20 atoms, 24 k-points, further k-points of its own for the field's response): 4.0 min on 32 vCPUs (AMD EPYC).", "Together these used 2.3 vCPU-hours."]}}